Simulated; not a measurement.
{"formula": "Li3MnCl6", "space_group": "P2_1/c", "property": "electric field gradients and quadrupole couplings", "method": {"name": "r²SCAN+U (U = 1.7 eV on Mn)", "program": "dft", "known_error": "In our tests on 74 crystals, none a known magnet or with a U, 83 quadrupole couplings lay typically 10% from the measured ones, but small ones can be far off, and in four salts with nearly degenerate d orbitals Fe's Mössbauer splittings were mostly 1.6 to 3 times too large."}, "notes": ["The gradients are for atoms at rest. Vzz is the tensor's principal value of largest size. A coupling is the size of eQVzz/h, for the isotope's tabulated quadrupole moment Q (Stone, IAEA, INDC(NDS)-0833, 2021). A site's number counts its element's sites in the structure's order.", "The gradients are those of the magnetic state, whose order, uneven filling of the orbitals or slight distortion can give a site a gradient or an asymmetry that the structure's symmetry forbids. Where it makes a site's atoms differ, the largest is given. An NQR line leaves out the hyperfine field of that order, which would split it.", "The remaining notes are on the crystal's structure and ground state.", "In our tests on five chlorides and bromides, the gap in r²SCAN with a U was up to 1.5 eV too narrow.", "r²SCAN+U can choose the wrong magnetic order, or give one to a crystal that really has none."], "caution": "Some of these results are doubtful; see the notes after them.", "structure": {"cell": {"a": 6.167, "b": 6.84, "c": 10.975, "beta": 118.84}, "sites": [["Li", "2a", 0, 0, 0], ["Li", "4e", 0.1444, 0.1134, 0.6768], ["Mn", "2d", 0.5, 0, 0.5], ["Cl", "4e", 0.1122, 0.0545, 0.2487], ["Cl", "4e", 0.2443, 0.6721, 0.064], ["Cl", "4e", 0.4002, 0.2169, 0.0731]], "relaxed_in": "r²SCAN+U (U = 1.7 eV on Mn)", "starting_structure": "a calculated one from the Alexandria database"}, "values": {"sites": {"Li1": {"Vzz_1e21_V_per_m2": -0.102, "asymmetry": 0.06, "isotope": "7Li", "quadrupole_coupling_size_MHz": 0.099, "highest_NQR_line_MHz": 0.049}, "Li2": {"Vzz_1e21_V_per_m2": 0.133, "asymmetry": 0.06, "isotope": "7Li", "quadrupole_coupling_size_MHz": 0.128, "highest_NQR_line_MHz": 0.064}, "Mn": {"Vzz_1e21_V_per_m2": -1.59, "asymmetry": 0.05, "isotope": "55Mn", "quadrupole_coupling_size_MHz": 12.7, "highest_NQR_line_MHz": 3.81}, "Cl1": {"Vzz_1e21_V_per_m2": 5.05, "asymmetry": 0.93, "Vzz_axis": "at 74° to its shortest bond (to Li)", "isotope": "35Cl", "quadrupole_coupling_size_MHz": 9.97, "highest_NQR_line_MHz": 5.65}, "Cl2": {"Vzz_1e21_V_per_m2": 13.5, "asymmetry": 0.11, "Vzz_axis": "towards a neighbouring Mn", "isotope": "35Cl", "quadrupole_coupling_size_MHz": 26.6, "highest_NQR_line_MHz": 13.3}, "Cl3": {"Vzz_1e21_V_per_m2": 16.2, "asymmetry": 0.08, "Vzz_axis": "towards a neighbouring Mn", "isotope": "35Cl", "quadrupole_coupling_size_MHz": 32.0, "highest_NQR_line_MHz": 16.0}}}, "ground_state": {"method": "r²SCAN+U", "program": "dft", "energy_above_hull_meV_per_atom": 47, "magnetic_order": "antiferromagnetic", "kind_of_order_is_decided_in_this_method": false}, "notes_on_the_results": {"notes": ["By Löwdin's projections, Cl1's p orbital along the axis of Vzz holds 1.87 electrons, and the two across it 1.93 each on average; Cl2's p orbital along the axis of Vzz holds 1.71 electrons, and the two across it 1.93 each on average; Cl3's p orbital along the axis of Vzz holds 1.67 electrons, and the two across it 1.94 each on average. These counts move charge from anions to cations, so they compare only between sites with like neighbours, and to about 0.03 electron. In our tests such counts followed large changes of a gradient, but not always those of about 10%.", "Where the asymmetry is near 1, Vzz's sign and axis say little.", "The remaining notes are on the crystal's structure and ground state.", "The magnetic order is undecided, since the lowest states are too close to rank with confidence.", "The electrons with a U may settle in several states, and this is the lowest that a search found in this cell."]}, "run_times": {"this_property": ["r²SCAN+U single point with electric field gradients (20 atoms, 96 k-points, spin-polarised): 58 s on 16 vCPUs (Intel Xeon).", "r²SCAN+U single point (20 atoms, 96 k-points, spin-polarised): 91 s on 16 vCPUs (Intel Xeon).", "Together these used 40 vCPU-minutes."]}}